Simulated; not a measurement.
{"reaction": "[Sr(C₆H₅O₇)(H₂O)₅]⁻ ⇌ [Sr(C₆H₅O₇)(OH)(H₂O)₄]²⁻ + H⁺", "what": "Loss of a proton from Sr(II) with 1 × citrate, at a net charge of −1", "ligand": {"name": "citrate", "as_a_neutral_molecule": "C₆H₈O₇", "SMILES_without_its_movable_protons,_and_with_its_donors_numbered": "[O-:1]C(CC([O-:4])=[O:5])(CC([O-:6])=[O:7])C([O-:2])=[O:3]"}, "about": "An equilibrium in water at 25 °C and infinite dilution, of the sort that decides what wet etches, cleans and polishes dissolve and keep in solution. A complex here has one central atom, and is given in its lowest form found, with whatever number of bound waters that has. Ions and ligands are crossed to fill series, so many of these species would really precipitate, polymerise or react further, or form too slowly to be seen, and none of that is considered.", "series": ["Loss of a proton from M(II) with 1 × citrate, at a net charge of −1", "Loss of a proton from Sr(II) with 1 × L, at a net charge of −1", "Loss of a proton from Sr(II) with n × citrate, at a net charge of +2 − 3n", "Loss of a proton from Sr(II) with 1 × citrate, at a net charge of q"], "method": {"solvent": "There are two models of the water, both inside a continuum. The fuller one gives each solute 12 explicit outer waters, beyond any that are bound to its centre. The other has no outer waters. The continuum has no hydrogen bonds, and hydrates small or highly charged ions too weakly, so without outer waters a reaction that neutralises charge is often too favourable by many powers of ten.", "structures": "The learned potential OrbMol-v2, with a cheap continuum and corrections from DFT, searched the number of bound waters, the donors, the protons' places, the shape and the conformation. The lowest forms were then relaxed in B3LYP-D4 by PySCF, in C-PCM water with SMD's radii, with def2-SVP on H to F, def2-TZVP on heavier atoms (less the main groups' f functions), and diffuse functions on N, chalcogens and halogens. They were ranked by their free energy in ωB97M-V, the main method, less 8 kJ/mol for each bound water, which is our estimate of its gain from outer waters. The lowest was given outer waters, as were any close second and any likely form with one or two more bound waters, which may last only among outer ones. The lowest of those was then taken, by that method and the potential's vibrations, or by DFT's own where those were in doubt. It's used in every method. The model with no outer waters uses the form from which that cluster was begun, which needn't be its own lowest. Except under its clusters, a species is described below as it is with no outer waters.", "outer_waters": "The learned potential searched about 250 arrangements of the outer waters on that form, and B3LYP-D4 relaxed the whole of the likeliest cluster in which the solute keeps its protons and ligands. Its vibrations are from one-sided differences of DFT's forces, less the potential's estimate of their anharmonic error. A solute X has the chemical potential of X(H₂O)₁₂, less that of (H₂O)₁₂ at a twelfth of the liquid's concentration. One minimum so stands for the liquid's many arrangements. Bound waters may come off as it relaxes, which leaves more than 12 outer ones, and those further ones are subtracted at water's own chemical potential. The solute's conformation isn't searched again among the waters, so it may keep an inner hydrogen bond that they would really open. A free ligand, or an ion with only water's ligands, usually has the mean of two or three independent searches. Any CCSD(T) value with outer waters is ωB97M-V's, plus what CCSD(T) changes in the reaction without them, in which each proton is for this counted as H₃O⁺ less H₂O. There is none if a species has another form among the waters.", "free_energies": "All methods share the terms for nuclear motion: a rigid rotor with B3LYP-D4's unscaled harmonic vibrations, from differences of its forces, with Grimme's free-rotor entropy for modes under about 100 cm⁻¹. Small imaginary wavenumbers, which waters' nearly free turns often give, count as real. The terms include the spin's multiplicity and the symmetry number, which for a complex and its clusters is that of its donors on the nearest ideal polyhedron, halved if it's chiral and its ligand isn't. A linear complex has the whole molecule's, if that is larger. Other forms, conformers and orbital degeneracy aren't counted. Solutes are at 1 mol/L, and water is the pure liquid.", "energies": "Final energies are single points by PySCF, in the def2-TZVPD basis with density fitting, in SMD's continuum of water at 25 °C, with SMD18's radii for Br and I and at least 2 Å for each metal. Elements past Kr have def2's scalar-relativistic core potentials, and there is no other relativity, no spin–orbit coupling and no counterpoise correction. The second continuum is C-PCM, with 1.2 times the van der Waals radii (1.32 Å for H, and at least 2.4 Å for metals) and no surface tensions. The values in a vacuum are on the same structures. There most ions with two or more negative charges don't bind their last electrons, which only the basis holds in.", "water": "With outer waters, a water molecule's chemical potential is the step from (H₂O)₁₂ to (H₂O)₁₃, by the means of about 16 searches of each. Without them, it's that of one molecule in the continuum, at 55.34 mol/L.", "protons": "With outer waters, the proton's chemical potential is calculated, as the step from (H₂O)₁₂ to H⁺(H₂O)₁₂. Without them it isn't calculated: its hydration free energy is −1112.5 kJ/mol, which Tissandier and colleagues derived from measurements (as given by Kelly, Cramer and Truhlar, J. Phys. Chem. B 111, 408).", "properties": "Charges, spins and Wiberg's bond orders are of ωB97M-V's orbitals in SMD, in intrinsic atomic orbitals that are built on the free atoms' Hartree–Fock orbitals. The frontier levels are that calculation's too, where the lowest empty one is often a diffuse state, and the dipole is about the centre of mass.", "tests": "Of 464 species that were searched again with twice the starts, 13 came out over 14 kJ/mol lower with outer waters, which is 2.5 powers of ten in a constant, and 13 as much higher. The largest fall was 25 kJ/mol. Of 925 searches of outer waters on ions that had several, 1 ended over 25 kJ/mol above their middle one, or the lower of two. Such a stray is left out, but wouldn't be noticed in a complex with a ligand, which nearly always has only one. In 189 reactions with no outer waters, ωB97M-V/def2-QZVPPD was 2.9 kJ/mol from the main method on average (4.2% of their free energies' mean size). In 189 reactions with no outer waters, ωB97M-V by Psi4 was 0.9 kJ/mol from the main method on average (1.3% of their free energies' mean size).", "runs": "The runs below include those on rival forms, whose warnings needn't apply to the forms that are used."}, "results": [{"model": "with 12 outer waters", "equation": "[Sr(C₆H₅O₇)(H₂O)₅]⁻ ⇌ [Sr(C₆H₅O₇)(OH)(H₂O)₄]²⁻ + H⁺", "known_error": "Against 183 pKa values of complexes and oxoacids that were measured, or follow from measured constants, ωB97M-V's values with 12 outer waters were 1.6 powers of ten off on average (26% of their mean size), with a mean error of −0.3. The other methods' average misses were: PBE0-D3(BJ) 2.2, r²SCAN-D4 2.6, CCSD(T) 2.1 (on 81). Between like-charged cases that differ only in the ion or the ligand, the 1548 changes were off by 55% of their measured mean size, and 90% of the 1221 of a power of ten or more had the right sign. Within one oxidation state, the 563 changes were off by 80% of their measured mean size, and 85% of the 362 of a power of ten or more had the right sign. The check of ωB97M-V, whose marks were 2 powers of ten, 50% and 85%, was missed. For the 29 with this case's charges, the mean error was +0.0, with a standard deviation of 1.6. For the 4 with this ion, the mean error was +0.3. For the 13 with this ligand, the mean error was −0.9, with a standard deviation of 1.4.", "scatter": "Independent searches of one solute's outer waters scatter by about 6 kJ/mol, which here is a standard deviation of about 1.4 in the value.", "pKa": {"ωB97M-V": 15.8, "PBE0-D3(BJ)": 14.9, "r²SCAN-D4": 13.4}, "agreement": "The 3 methods agree in sign, and span 2.4, or 15% of ωB97M-V's value. They share the structures and the model of the water, whose errors aren't in that spread."}, {"model": "with no outer waters", "equation": "[Sr(C₆H₅O₇)(H₂O)₅]⁻ ⇌ [Sr(C₆H₅O₇)(OH)(H₂O)₄]²⁻ + H⁺", "known_error": "Against 184 pKa values of complexes and oxoacids that were measured, or follow from measured constants, ωB97M-V's values with no outer waters were 3.7 powers of ten off on average (61% of their mean size), with a mean error of −1.6. The other methods' average misses were: PBE0-D3(BJ) 3.7, r²SCAN-D4 3.6, LC-ωPBE-D3(BJ) 3.8, CCSD(T) 4.3 (on 98). Between like-charged cases that differ only in the ion or the ligand, the 1583 changes were off by 91% of their measured mean size, and 87% of the 1256 of a power of ten or more had the right sign. Within one oxidation state, the 564 changes were off by 118% of their measured mean size, and 85% of the 363 of a power of ten or more had the right sign. The check of ωB97M-V, whose marks were 2 powers of ten, 50% and 85%, was missed. For the 29 with this case's charges, the mean error was +2.8, with a standard deviation of 2.9. For the 4 with this ion, the mean error was −0.3. For the 13 with this ligand, the mean error was −1.4, with a standard deviation of 2.1.", "pKa": {"ωB97M-V": 17.8, "PBE0-D3(BJ)": 19.4, "r²SCAN-D4": 17.5, "LC-ωPBE-D3(BJ)": 20.7}, "agreement": "The 4 methods agree in sign, and span 3.2, or 18% of ωB97M-V's value. They share the structures and the model of the water, whose errors aren't in that spread.", "in_another_continuum": {"ωB97M-V in C-PCM": 15.9}}], "free_energy's_parts_kJ_per_mol": {"ωB97M-V energy in a vacuum": 1428.2, "ωB97M-V SMD solvation": -190.2, "the protons' cited hydration": -1112.5, "B3LYP-D4 nuclear motion, with spin and symmetry": -23.9, "total with no outer waters": 101.6, "ωB97M-V change to the model with outer waters": -11.3, "total with 12 outer waters": 90.2}, "species": [{"species": "[Sr(C₆H₅O₇)(H₂O)₅]⁻", "spin": "singlet", "coordination_number": 8, "shape": "dodecahedral", "bonds_to_the_centre": [{"donor": "carboxyl O (like atom 4) of C₆H₅O₇", "B3LYP-D4_lengths_Å": [2.537], "ωB97M-V_bond_orders": [0.07]}, {"donor": "alcohol OH of C₆H₅O₇", "B3LYP-D4_lengths_Å": [2.549], "ωB97M-V_bond_orders": [0.05]}, {"donor": "carboxyl O (like atom 2) of C₆H₅O₇", "B3LYP-D4_lengths_Å": [2.573], "ωB97M-V_bond_orders": [0.06]}, {"donor": "H₂O", "B3LYP-D4_lengths_Å": [2.604, 2.609, 2.633, 2.642, 2.68], "ωB97M-V_bond_orders": [0.05, 0.05, 0.05, 0.05, 0.04]}], "ωB97M-V_charges_e": {"Sr": 1.77, "C₆H₅O₇": -2.89, "H₂O, on average": 0.02}, "the_ligands'_movable_protons_are_on": {"alcohol O, bound to the centre": 1}, "most_positive_proton": {"on": "O", "ωB97M-V_charge_e": 0.424, "B3LYP-D4_bond_length_Å": 0.969}, "ωB97M-V_levels_eV": {"highest filled": -9.366, "lowest empty": 0.437}, "ωB97M-V_dipole_D": 40.91, "ωB97M-V_SMD_solvation_energy_kJ_per_mol": -625.9, "B3LYP-D4_zero_point_energy_kJ_per_mol": 608.1, "symmetry_number": 0.5, "searched": {"relaxations by the learned potential": 616, "constitutions ranked by DFT": 58, "forms that DFT began to relax": 18}, "other_forms": [{"form": "[Sr(C₆H₅O₇)(H₂O)₆]⁻", "spin": "singlet", "shape": "square antiprismatic", "donors": {"carboxyl O (like atom 4) of C₆H₅O₇": 1, "carboxyl O (like atom 2) of C₆H₅O₇": 1, "H₂O": 6}, "the_ligands'_movable_protons_are_on": {"alcohol O": 1}, "free_energy_above_it_with_no_outer_waters_kJ_per_mol": {"ωB97M-V": 14.7, "PBE0-D3(BJ)": 15.1, "r²SCAN-D4": 9.5, "LC-ωPBE-D3(BJ)": 21.0}}, {"form": "[Sr(C₆H₅O₇)(H₂O)₅]⁻", "spin": "singlet", "shape": "dodecahedral", "donors": {"carboxyl O (like atom 4) of C₆H₅O₇": 2, "carboxyl O (like atom 2) of C₆H₅O₇": 1, "H₂O": 5}, "the_ligands'_movable_protons_are_on": {"alcohol O": 1}, "free_energy_above_it_with_no_outer_waters_kJ_per_mol": {"ωB97M-V": 10.2, "PBE0-D3(BJ)": 15.9, "r²SCAN-D4": 8.4, "LC-ωPBE-D3(BJ)": 19.8}}], "B3LYP-D4_harmonic_wavenumbers_cm⁻¹": "15 27 34 40 45 48 53 56 64 67 70 78 81 85 97 101 106 108 112 140 141 142 150 151 155 167 176 183 189 196 202 216 221 227 233 255 302 323 328 332 340 344 350 363 396 429 514 554 578 626 676 704 760 782 812 841 908 914 938 957 1058 1110 1114 1241 1256 1303 1319 1380 1401 1403 1412 1434 1468 1565 1570 1573 1575 1576 1581 1588 1600 3043 3055 3110 3143 3186 3769 3770 3770 3770 3771 3845 3849 3850 3851 3852", "B3LYP-D4_atoms_Å": "Sr 0.000 0.000 0.000; O -0.680 0.641 -2.372; C -1.284 -0.415 -3.125; C -2.793 -0.475 -2.834; C -3.219 -0.738 -1.385; O -2.333 -0.869 -0.486; O -4.457 -0.809 -1.168; C -1.036 -0.155 -4.629; C -1.479 1.234 -5.115; O -1.965 1.335 -6.267; O -1.290 2.218 -4.327; C -0.605 -1.761 -2.738; O 0.320 -1.734 -1.875; O -1.022 -2.792 -3.319; H -3.259 -1.250 -3.461; H -3.253 0.479 -3.139; H 0.049 -0.222 -4.821; H -1.527 -0.928 -5.231; O 1.581 0.950 1.944; O 2.290 0.713 -1.086; O -1.359 0.028 2.265; O -0.670 2.519 0.108; O 0.970 -2.120 1.161; H 1.808 1.893 1.934; H 2.322 0.827 -2.049; H -2.327 0.058 2.218; H -0.687 3.084 -0.680; H 1.404 -2.827 0.659; H 2.422 0.500 2.117; H -1.124 0.596 3.015; H -0.841 1.462 -2.913; H 1.368 -2.152 2.044; H -0.521 3.123 0.851; H 2.852 1.419 -0.731", "forms_compared_with_outer_waters": {"about": "Each is from its own search, and as DFT left it. Their free energies are by ωB97M-V and the learned potential's vibrations, and are unsure by about 10 kJ/mol. ", "forms": [{"form": "[Sr(C₆H₅O₇)(H₂O)₅]⁻", "spin": "singlet", "shape": "square antiprismatic", "donors": {"alcohol OH of C₆H₅O₇": 1, "carboxyl O (like atom 4) of C₆H₅O₇": 1, "carboxyl O (like atom 2) of C₆H₅O₇": 1, "H₂O": 5}, "the_ligands'_movable_protons_are_on": {"alcohol O, bound to the centre": 1}, "free_energy_kJ_per_mol": 0}, {"form": "[Sr(C₆H₅O₇)(H₂O)₆]⁻", "spin": "singlet", "shape": "dodecahedral", "donors": {"carboxyl O (like atom 4) of C₆H₅O₇": 1, "carboxyl O (like atom 2) of C₆H₅O₇": 1, "H₂O": 6}, "the_ligands'_movable_protons_are_on": {"alcohol O": 1}, "free_energy_kJ_per_mol": 21}]}, "its_clusters_with_outer_waters": [{"hydrogen_bonds_given_to_the_outer_waters": 8, "hydrogen_bonds_taken_from_them": 10, "ωB97M-V_charge_on_them_e": -0.25, "B3LYP-D4_bonds_to_the_centre_Å": {"alcohol OH of C₆H₅O₇": [2.525], "carboxyl O (like atom 2) of C₆H₅O₇": [2.61], "carboxyl O (like atom 4) of C₆H₅O₇": [2.612], "H₂O": [2.598, 2.629, 2.64, 2.682, 2.727]}, "ωB97M-V_chemical_potential_less_that_with_no_outer_waters_kJ_per_mol": -23.3}], "the_first_cluster's_B3LYP-D4_atoms_Å": "Sr 0.000 0.000 0.000; O -1.081 0.749 -2.156; C -1.758 -0.243 -2.925; C -3.205 -0.386 -2.425; C -3.344 -0.696 -0.936; O -2.333 -1.133 -0.308; O -4.472 -0.512 -0.404; C -1.725 0.165 -4.415; C -2.208 1.587 -4.711; O -2.758 1.801 -5.827; O -2.005 2.496 -3.849; C -0.988 -1.582 -2.771; O 0.078 -1.568 -2.085; O -1.465 -2.581 -3.357; H -3.713 -1.192 -2.978; H -3.762 0.538 -2.638; H -0.681 0.122 -4.772; H -2.304 -0.550 -5.013; O 1.129 0.957 2.290; O 2.559 -0.410 -0.444; O -1.771 1.562 1.085; O 0.904 2.477 -0.491; O 0.454 -2.106 1.525; H 2.093 0.857 2.316; H 3.098 0.382 -0.214; H -2.590 1.253 1.534; H 0.682 2.923 -1.345; H 1.266 -2.639 1.336; H 0.782 0.383 3.018; H -1.436 2.330 1.582; H -1.377 1.615 -2.527; H 0.500 -1.831 2.465; H 0.592 3.066 0.228; H 2.966 -1.159 0.017; O 1.857 -3.553 -1.865; H 1.198 -2.811 -1.982; H 2.567 -3.371 -2.499; O 0.013 -0.846 3.985; H 0.264 -1.030 4.902; H -0.972 -0.990 3.926; O 0.393 3.626 -2.945; H -0.440 3.298 -3.349; H 0.308 4.591 -2.939; O 2.562 -3.650 0.761; H 2.393 -3.621 -0.216; H 3.463 -3.313 0.878; O -4.049 0.395 2.098; H -4.292 -0.005 1.217; H -4.820 0.908 2.383; O 0.102 3.465 2.001; H 0.391 4.186 2.579; H 0.574 2.654 2.304; O -3.263 -0.157 -7.660; H -3.572 0.327 -8.440; H -3.069 0.545 -6.989; O -3.369 4.386 -6.455; H -3.137 3.461 -6.185; H -3.151 4.925 -5.681; O -2.601 -1.411 3.644; H -3.137 -0.724 3.187; H -2.484 -2.106 2.951; O -0.329 -5.050 -2.933; H -0.772 -4.181 -3.098; H 0.529 -4.771 -2.556; O -2.135 -3.134 1.520; H -1.162 -2.998 1.552; H -2.397 -2.457 0.851; O 3.582 2.098 -0.020; H 3.759 2.353 0.898; H 2.641 2.359 -0.182"}, {"species": "[Sr(C₆H₅O₇)(OH)(H₂O)₄]²⁻", "spin": "singlet", "coordination_number": 8, "shape": "distorted square antiprismatic", "bonds_to_the_centre": [{"donor": "carboxyl O (like atom 4) of C₆H₅O₇", "B3LYP-D4_lengths_Å": [2.525], "ωB97M-V_bond_orders": [0.07]}, {"donor": "alcohol OH of C₆H₅O₇", "B3LYP-D4_lengths_Å": [2.567], "ωB97M-V_bond_orders": [0.04]}, {"donor": "carboxyl O (like atom 2) of C₆H₅O₇", "B3LYP-D4_lengths_Å": [2.582], "ωB97M-V_bond_orders": [0.05]}, {"donor": "OH", "B3LYP-D4_lengths_Å": [2.565], "ωB97M-V_bond_orders": [0.05]}, {"donor": "H₂O", "B3LYP-D4_lengths_Å": [2.646, 2.657, 2.707, 2.747], "ωB97M-V_bond_orders": [0.05, 0.05, 0.04, 0.04]}], "ωB97M-V_charges_e": {"Sr": 1.78, "C₆H₅O₇": -2.82, "H₂O, on average": -0.06, "OH": -0.72}, "the_ligands'_movable_protons_are_on": {"alcohol O, bound to the centre": 1}, "most_positive_proton": {"on": "O", "ωB97M-V_charge_e": 0.419, "B3LYP-D4_bond_length_Å": 0.969}, "ωB97M-V_levels_eV": {"highest filled": -9.372, "lowest empty": 0.603}, "ωB97M-V_dipole_D": 19.22, "ωB97M-V_SMD_solvation_energy_kJ_per_mol": -816.1, "B3LYP-D4_zero_point_energy_kJ_per_mol": 586.9, "symmetry_number": 0.5, "searched": {"relaxations by the learned potential": 308, "constitutions ranked by DFT": 32, "forms that DFT began to relax": 9}, "B3LYP-D4_harmonic_wavenumbers_cm⁻¹": "25 32 37 42 46 55 62 68 76 78 98 111 113 121 126 147 157 160 171 179 185 191 211 221 242 245 265 271 289 297 300 310 317 337 370 380 394 402 409 491 512 517 551 565 584 597 616 674 707 748 834 837 876 900 909 947 952 976 1026 1073 1083 1168 1189 1270 1300 1310 1380 1392 1407 1426 1431 1472 1556 1569 1571 1581 1586 1600 1615 2907 2971 3048 3059 3118 3147 3203 3587 3612 3818 3820 3822 3825 3844", "B3LYP-D4_atoms_Å": "Sr 0.000 0.000 0.000; O 1.711 -1.641 0.984; C 1.921 -1.456 2.388; C 0.928 -2.355 3.127; C -0.561 -2.084 2.864; O -1.381 -2.810 3.482; O -0.895 -1.164 2.054; C 3.380 -1.848 2.714; C 4.425 -1.089 1.878; O 4.170 -0.939 0.633; O 5.471 -0.689 2.435; C 1.713 0.037 2.814; O 1.788 0.294 4.036; O 1.505 0.891 1.900; H 1.095 -2.286 4.212; H 1.129 -3.402 2.847; H 3.582 -1.705 3.782; H 3.502 -2.921 2.488; O -0.697 1.634 -2.095; O -2.195 -0.292 -1.295; O -0.805 2.181 1.285; O -0.337 -1.992 -1.802; O 2.348 0.568 -1.080; H 2.596 -1.449 0.571; H 0.025 2.138 1.804; H -0.331 1.464 -2.976; H -1.459 0.980 -1.983; H -3.149 -0.383 -1.180; H -0.823 3.066 0.890; H -1.216 -1.492 -1.800; H 0.020 -1.904 -2.698; H 2.581 0.453 -2.013; H 3.099 0.196 -0.576", "its_clusters_with_outer_waters": [{"hydrogen_bonds_given_to_the_outer_waters": 6, "hydrogen_bonds_taken_from_them": 9, "ωB97M-V_charge_on_them_e": -0.42, "B3LYP-D4_bonds_to_the_centre_Å": {"carboxyl O (like atom 2) of C₆H₅O₇": [2.584], "carboxyl O (like atom 4) of C₆H₅O₇": [2.6], "alcohol OH of C₆H₅O₇": [2.615], "OH": [2.524], "H₂O": [2.638, 2.641, 2.735, 2.788]}, "ωB97M-V_chemical_potential_less_that_with_no_outer_waters_kJ_per_mol": -41.7}], "the_first_cluster's_B3LYP-D4_atoms_Å": "Sr 0.000 0.000 0.000; O 1.603 -2.041 0.314; C 1.993 -2.283 1.667; C 0.995 -3.278 2.258; C -0.470 -2.821 2.266; O -1.310 -3.644 2.731; O -0.778 -1.677 1.828; C 3.429 -2.862 1.669; C 4.430 -1.887 1.047; O 4.158 -1.437 -0.116; O 5.451 -1.549 1.696; C 2.003 -0.965 2.506; O 2.290 -1.061 3.718; O 1.750 0.119 1.898; H 1.276 -3.522 3.292; H 1.050 -4.219 1.688; H 3.733 -3.118 2.690; H 3.422 -3.783 1.064; O -0.325 1.721 -2.169; O -2.494 0.100 -0.374; O -0.034 2.440 1.001; O -0.100 -1.506 -2.167; O 2.414 0.635 -1.117; H 2.429 -1.805 -0.165; H 0.851 2.795 0.774; H -0.187 1.241 -2.999; H -1.291 1.938 -2.144; H -3.135 -0.181 0.294; H -0.660 3.101 0.623; H -0.986 -1.378 -2.578; H 0.574 -1.229 -2.823; H 2.388 0.329 -2.053; H 3.122 0.103 -0.705; O 2.505 3.231 -0.194; H 2.537 2.336 -0.606; H 1.961 3.764 -0.814; O -0.533 -6.072 3.627; H -1.361 -6.526 3.840; H -0.813 -5.177 3.295; O -1.662 4.335 -0.261; H -0.932 4.527 -0.885; H -2.219 3.680 -0.743; O 3.852 -2.610 -2.584; H 4.025 -2.261 -1.678; H 4.724 -2.683 -2.999; O 2.187 -0.675 -3.532; H 2.390 -0.386 -4.433; H 2.839 -1.390 -3.313; O 5.755 1.190 2.282; H 5.640 0.263 1.980; H 4.848 1.587 2.271; O 6.306 0.757 4.920; H 7.237 0.976 5.071; H 6.142 0.978 3.965; O -2.771 -1.103 -2.677; H -2.735 -0.645 -1.770; H -3.015 -0.405 -3.302; O 5.879 -2.005 4.397; H 5.682 -1.921 3.436; H 6.052 -1.080 4.676; O -2.914 2.282 -1.565; H -2.855 1.387 -1.032; H -3.675 2.216 -2.158; O 3.246 2.312 2.376; H 2.661 1.514 2.302; H 3.046 2.808 1.557; O 0.618 4.286 -1.953; H 0.337 3.364 -2.176; H 0.784 4.727 -2.799"}], "run_times": ["a search by a learned potential (OrbMol-v2, with a cheap continuum), with single points by B3LYP-D4 in C-PCM water in PySCF (37 atoms): 1,433 s on 16 vCPUs (AMD EPYC).", "relaxation of the likeliest forms by B3LYP-D4 in C-PCM water, in PySCF, 3 runs (34 to 40 atoms): 2,538 to 3,080 s each on 16 vCPUs (AMD EPYC).", "a search by a learned potential (OrbMol-v2, with a cheap continuum), with single points and forces by B3LYP-D4 in C-PCM water in PySCF, 2 runs (39 to 40 atoms): 1,403 to 2,006 s each on 16 vCPUs (AMD EPYC, Intel Xeon).", "a search by a learned potential (OrbMol-v2, with a cheap continuum), with single points by B3LYP-D4 in C-PCM water in PySCF (3 atoms): 18 s on 8 vCPUs (AMD EPYC).", "relaxation of the likeliest forms by B3LYP-D4 in C-PCM water, in PySCF (3 atoms): 17 s on 4 vCPUs (AMD EPYC).", "vibrations by B3LYP-D4 in C-PCM water, in PySCF (3 atoms): 5 s on 4 vCPUs (AMD EPYC).", "def2-TZVPD single points in PySCF, in four functionals in SMD water, and in ωB97M-V also in C-PCM and a vacuum (3 atoms): 11 s on 4 vCPUs (AMD EPYC).", "def2-TZVPD single points in PySCF, in four functionals in SMD water, and in ωB97M-V also in C-PCM and a vacuum, 7 runs (31 to 34 atoms): 1,318 to 1,918 s each on 8 vCPUs (AMD EPYC, Intel Xeon).", "def2-TZVPD single points in PySCF, in four functionals in SMD water, and in ωB97M-V also in C-PCM and a vacuum, 3 runs (36 to 37 atoms): 987 to 1,370 s each on 16 vCPUs (AMD EPYC).", "vibrations by B3LYP-D4 in C-PCM water, in PySCF, 4 runs (33 to 37 atoms): 1,403 to 2,588 s each on 32 vCPUs (AMD EPYC, Intel Xeon).", "a search of outer waters by a learned potential (OrbMol-v2, with a cheap continuum), 3 runs (69 to 73 atoms): 1,549 to 1,982 s each on 32 vCPUs (AMD EPYC, Intel Xeon).", "relaxation with outer waters by B3LYP-D4 in C-PCM water, in PySCF, 3 runs (69 to 73 atoms): 1,784 to 4,871 s each on 32 vCPUs (AMD EPYC, Intel Xeon).", "def2-TZVPD single points in PySCF, in three functionals in SMD water, 3 runs (69 to 73 atoms): 1,083 to 1,477 s each on 60 vCPUs (AMD EPYC, Intel Xeon).", "vibrations with outer waters by B3LYP-D4 in C-PCM water, in PySCF, 10 runs (69 to 70 atoms): 3,110 to 4,033 s each on 32 vCPUs (AMD EPYC, Intel Xeon)."]}